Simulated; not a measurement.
{"formula": "C10H8F3NO3S", "space_group": "P2_1", "property": "relaxed structure and formation energy", "method": {"name": "r²SCAN+rVV10", "program": "dft", "known_error": "On molecular and organic crystals with hydrogen in our tests, none with a Hubbard U, it put 14 formation energies 0.1 eV per atom below their measured enthalpies, and made volumes 5% too small, on average. Its competing phases and elements may have used any of our builds. Put on one zero, their energies agreed within 0.13 meV per atom in nine of ten, but about one magnetic run in fifty ended in another state."}, "notes": ["The hull is built from a list of measured and predicted phases of these elements, in the same method. Most of those were relaxed by a learned potential and then loosely by DFT, which in a few left the potential's cell as it was.", "The formation energy leaves out zero-point energy, which matters with so much hydrogen.", "The cohesive energy is relative to free atoms, and not to free molecules.", "An organic compound can lie far above the hull and still keep, since its bonds change only over high barriers.", "The groups are judged by their atoms' distances, and leave out bonds to metals.", "A label such as C1 counts that element's sites, in the structure's order.", "The formation energy is relative to graphite, H₂ molecules, O₂ molecules, N₂ molecules, orthorhombic S₈ and F₂ molecules.", "Our list of phases has no other structure of this formula, so none was compared.", "In a crystal of molecules, the gap in r²SCAN+rVV10 was typically 35 to 45% narrower than by G₀W₀ in our tests."], "structure": {"cell": {"a": 7.708, "b": 7.844, "c": 8.692, "beta": 98.23}, "sites": [["C", "2a", 0.0015, 0, 0.1502], ["C", "2a", 0.0839, 0.4086, 0.6126], ["C", "2a", 0.1366, 0.6181, 0.7937], ["C", "2a", 0.1498, 0.0945, 0.093], ["C", "2a", 0.1817, 0.0694, 0.9407], ["C", "2a", 0.2518, 0.2115, 0.187], ["C", "2a", 0.3109, 0.1622, 0.8814], ["C", "2a", 0.3622, 0.7923, 0.4209], ["C", "2a", 0.382, 0.303, 0.1281], ["C", "2a", 0.4114, 0.2801, 0.9753], ["H", "2a", 0.0601, 0.4147, 0.9411], ["H", "2a", 0.0771, 0.7369, 0.7475], ["H", "2a", 0.1033, 0.9772, 0.8683], ["H", "2a", 0.2297, 0.2315, 0.3061], ["H", "2a", 0.248, 0.6409, 0.8828], ["H", "2a", 0.3325, 0.143, 0.7619], ["H", "2a", 0.4597, 0.3949, 0.2012], ["H", "2a", 0.5124, 0.3528, 0.9303], ["O", "2a", 0.0959, 0.3189, 0.5015], ["O", "2a", 0.1982, 0.5304, 0.6652], ["O", "2a", 0.2115, 0.6872, 0.1453], ["N", "2a", 0.0491, 0.9014, 0.2956], ["S", "2a", 0.1569, 0.7091, 0.2992], ["F", "2a", 0.3242, 0.8634, 0.5513], ["F", "2a", 0.4414, 0.9051, 0.3415], ["F", "2a", 0.4698, 0.6606, 0.4566]], "relaxed_in": "r²SCAN+rVV10", "before_relaxation": {"source": "a measured one from the Crystallography Open Database", "space_group": "P2_1", "cell": {"a": 7.905, "b": 8.231, "c": 8.659, "beta": 98.56}, "sites": [["C", "2a", 0.0021, 0, 0.1471], ["C", "2a", 0.079, 0.4238, 0.6109], ["C", "2a", 0.1395, 0.6097, 0.8045], ["C", "2a", 0.1456, 0.094, 0.0904], ["C", "2a", 0.1814, 0.0664, 0.9397], ["C", "2a", 0.2387, 0.2104, 0.1831], ["C", "2a", 0.3093, 0.1567, 0.8832], ["C", "2a", 0.3593, 0.8155, 0.4229], ["C", "2a", 0.3662, 0.2992, 0.126], ["C", "2a", 0.4013, 0.2713, 0.9758], ["H", "2a", 0.0483, 0.4224, 0.9343], ["H", "2a", 0.0948, 0.7189, 0.7779], ["H", "2a", 0.1198, 0.9873, 0.8762], ["H", "2a", 0.2157, 0.2294, 0.285], ["H", "2a", 0.2354, 0.6187, 0.8899], ["H", "2a", 0.3323, 0.1388, 0.7812], ["H", "2a", 0.4284, 0.3781, 0.1892], ["H", "2a", 0.4879, 0.3306, 0.9376], ["O", "2a", 0.0866, 0.3464, 0.4948], ["O", "2a", 0.1941, 0.5332, 0.6701], ["O", "2a", 0.208, 0.7018, 0.1559], ["N", "2a", 0.0515, 0.9135, 0.2973], ["S", "2a", 0.1589, 0.7332, 0.3094], ["F", "2a", 0.3266, 0.883, 0.5536], ["F", "2a", 0.4337, 0.922, 0.3426], ["F", "2a", 0.4652, 0.6924, 0.4581]]}}, "values": {"formation_energy_eV_per_atom": -0.463, "energy_above_hull_meV_per_atom": 323, "cohesive_energy_eV_per_atom": 4.88, "band_gap_eV": 4.39, "gap_is_direct": false, "least_direct_gap_eV": 4.46, "density_g_per_cm3": 1.78, "volume_Å3_per_atom": 10.0, "magnetic_order": "none", "covalent_groups_of_non_metals_per_formula_unit": {"C10H8F3NO3S": 1}, "dimensions_of_bonding": 0, "is_polar": true, "nearest_neighbours_Å": {"C–H": 1.08, "C–O": 1.21, "C–F": 1.32, "C–C": 1.39, "C–N": 1.39, "O–S": 1.47}, "neighbours": {"C1": "1 H at 1.09 Å, 1 N at 1.48 Å and 2 C at 1.51 and 1.54 Å", "C2": "2 O at 1.21 and 1.33 Å and 1 N at 1.39 Å", "C3": "2 H at 1.09 Å (112° apart), 1 O at 1.45 Å and 1 C at 1.54 Å (O–C–C 106°)", "C4": "3 C (2 at 1.39 and 1 at 1.51 Å)", "C5, C6, C7, C9 and C10": "1 H at 1.08 Å and 2 C at 1.39 Å (C–C–C 120 to 121°)", "C8": "3 F (1 at 1.32 and 2 at 1.33 Å) and 1 S at 1.89 Å", "H1, H2, H3, H4, H5, H6, H7 and H8": "1 C at 1.08 to 1.09 Å", "O1": "1 C at 1.21 Å", "O2": "2 C at 1.33 and 1.45 Å (109° apart)", "O3": "1 S at 1.47 Å", "N": "2 C at 1.39 and 1.48 Å (111° apart) and 1 S at 1.72 Å", "S": "1 O at 1.47 Å, 1 N at 1.72 Å and 1 C at 1.89 Å", "F1, F2 and F3": "1 C at 1.32 to 1.33 Å"}, "lowest_mixture_of_other_formulas": [{"formula": "C", "share_of_atoms": 0.346}, {"formula": "NH4HF2", "space_group": "Pmna", "share_of_atoms": 0.308, "formation_energy_eV_per_atom": -1.183, "structure_is_from": "the Materials Project"}, {"formula": "(H3O)F", "space_group": "Pnma", "share_of_atoms": 0.192, "formation_energy_eV_per_atom": -1.363, "structure_is_from": "the Materials Project"}, {"formula": "CO2", "space_group": "Pa-3", "share_of_atoms": 0.115, "formation_energy_eV_per_atom": -1.384, "structure_is_from": "the Materials Project"}, {"formula": "S", "share_of_atoms": 0.038}], "energy_above_that_mixture_meV_per_atom": 323}, "measured": ["Measured at 223 K: a = 7.905 Å, b = 8.231 Å, c = 8.659 Å and β = 98.56° (Chemical communications (Cambridge, England), 2003; COD 7103751). The relaxed volume is 6.6% smaller. In the measured cell, the relaxed fractional coordinates put every atom but H within 0.20 Å of its measured place, and every H within 0.36 Å. A measured place of H is often rough, above all where it was found with X-rays, which hardly see H and put it too near the atom that it is bonded to."], "notes_on_the_results": {"notes": ["DFT reaches this structure both by itself and after a learned potential has taken the relaxation's first steps. No distortion of lower symmetry was looked for, except any that an order of spins or orbitals brings, so the crystal may be unstable against one.", "Its volume ends 7% smaller than in the measured structure from which it began. The calculation leaves out thermal and zero-point expansion.", "The strongest bonds, judged by their lengths, form separate C₁₀H₈O₃NSF₃ groups, and the shortest contact between those is H–H at 2.15 Å. Between atoms other than H it is F–F at 2.69 Å.", "No moments survive from a start with parallel spins.", "The band gap is indirect, from the zone-boundary point k = (0.5, 0, 0) to the zone-boundary point k = (0, 0.5, 0.5). The least direct gap lies at a point near k = (0.05, 0.43, −0.47). Here k is in the reciprocal axes of the conventional cell."]}, "run_times": {"relaxation_and_ground_state": ["The learned potential PET-MAD, first guess at the structure, which DFT may not use (52 atoms): 41 s on 4 vCPUs (AMD EPYC).", "r²SCAN+rVV10 single point, 2 runs (52 atoms, 3×3×3 k-mesh, spin-polarised): 20 to 22 s each on 16 vCPUs (AMD EPYC).", "r²SCAN+rVV10 relaxation, 4 runs (52 atoms): from 12 s (12 k-points, 3 steps) to 53 s (3×3×3 k-mesh, 16 steps) on 16 vCPUs (AMD EPYC), summing to 1.9 min.", "r²SCAN+rVV10 single point with band energies, 3 runs (52 atoms, 3×3×3 k-mesh): from 22 s (bands at 24 k-points) to 39 s (bands at 74 k-points) on 16 vCPUs (AMD EPYC), summing to 87 s.", "Together these used 68 vCPU-minutes."]}}